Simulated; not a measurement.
{"formula": "Nb2Ni3B2", "space_group": "Cmmm", "property": "plasma frequency and Fermi velocity", "method": {"name": "r²SCAN", "program": "The DFT code and BoltzTraP2 26.3.1", "known_error": "In our tests on 28 metals, its plasma frequencies missed the measured ones by 13% in the median and were mostly too high, most of all in the magnets Fe and FeSn, at 1.7 and 2.6 times the measured."}, "notes": ["BoltzTraP2 interpolated the bands from 1090 irreducible k-points. The sums over the Fermi surface are at 300 K, without spin–orbit coupling. The plasma frequency is Drude's, unscreened. All electrons are taken to have one mean free path λ, which isn't calculated. Correlations that make electrons heavier are left out."], "structure": {"cell": {"a": 3.044, "b": 15.551, "c": 3.273}, "sites": [["Nb", "4i", 0, 0.1664, 0], ["Ni", "2a", 0, 0, 0], ["Ni", "4j", 0, 0.4239, 0.5], ["B", "4j", 0, 0.2797, 0.5]], "relaxed_in": "r²SCAN", "starting_structure": "a calculated one from the Alexandria database"}, "values": {"plasma_frequency_eV": 3.28, "rms_fermi_velocity_1e5_m_per_s": 2.91, "resistivity_times_mean_free_path_1e-16_ohm_m2": 14.7, "lowest_plasma_frequency_eV": 2.13, "highest_plasma_frequency_eV": 3.9, "resistivity_times_mean_free_path_along_best_axis_1e-16_ohm_m2": 11.3, "resistivity_times_mean_free_path_along_worst_axis_1e-16_ohm_m2": 30.9}, "ground_state": {"method": "r²SCAN", "program": "dft", "energy_above_hull_meV_per_atom": 104, "magnetic_order": "none"}, "notes_on_the_results": {"notes": ["The plasma frequency is 3.90 eV along c, 3.54 along a and 2.13 along b, with a root mean square of 3.28. On their own k-mesh, these sums have 0.54 states per eV and atom at the Fermi level.", "The resistivity times λ is 11.3 × 10⁻¹⁶ Ω m² along c, 12.0 along a and 30.9 along b, with a harmonic mean of 14.7."]}, "run_times": {"this_property": ["r²SCAN single point with band energies, 3 runs (7 atoms, 560 k-points): from 11 s (bands at 176 k-points) to 17 s (bands at 320 k-points) on 4 vCPUs (AMD EPYC), summing to 41 s.", "r²SCAN single point with band energies, 2 runs (7 atoms, 560 k-points): 5 s (bands at 417 k-points) and 7 s (bands at 1,090 k-points) on 16 vCPUs (AMD EPYC).", "BoltzTraP2, band interpolation and Boltzmann transport, 3 runs (7 atoms, 7 bands): from 5 s (417 irreducible k-points) to 8 s (1,090 irreducible k-points) on 4 vCPUs (Intel Xeon), summing to 19 s.", "Together these used 7.2 vCPU-minutes."]}}